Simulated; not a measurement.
{"formula": "CaMgGe", "space_group": "Pnma", "property": "band gap under pressure", "method": {"name": "r²SCAN, from cells of slightly less and more volume with the shape and atoms relaxed, at 0 K", "program": "dft", "known_error": "In our tests of r²SCAN on nine mostly stiff crystals without moments, the gap's dE/d ln V was on average 1.0 eV from the measured one and its dE/dP 7 meV per GPa, though a soft crystal's error per GPa can be many times that."}, "caution": "Some of these results are doubtful; see the notes after them.", "structure": {"cell": {"a": 7.5, "b": 4.439, "c": 8.33}, "sites": [["Ca", "4c", 0.0197, 0.25, 0.1805], ["Mg", "4c", 0.1428, 0.25, 0.5634], ["Ge", "4c", 0.2691, 0.25, 0.8856]], "relaxed_in": "r²SCAN", "starting_structure": "a calculated one from the Materials Project"}, "values": {"gap_slope_with_pressure_meV_per_GPa": -11.5, "gap_slope_with_log_volume_eV": 0.59, "least_direct_gap_slope_with_log_volume_eV": 1.42, "hydrostatic_bulk_modulus_GPa": 51.1}, "ground_state": {"method": "r²SCAN", "program": "dft", "energy_above_hull_meV_per_atom": 0, "band_gap_eV": 0.2, "magnetic_order": "none"}, "notes_on_the_results": {"notes": ["With 1% less and more volume (steps of 0.01 in ln V), and the shape and atoms relaxed, the pressure changes by +0.52 and −0.50 GPa, which is a bulk modulus of 51.1 GPa. Each 1% of volume changes a by 0.34%, b by 0.28% and c by 0.38%.", "The r²SCAN gap changes by −6 meV when squeezed and by +6 meV when stretched, so dE/d ln V is 0.59 eV and dE/dP is −11.5 meV per GPa.", "The least direct gap changes by −14 meV when squeezed and by +14 meV when stretched, so its dE/d ln V is 1.42 eV and its dE/dP is −27.8 meV per GPa.", "A slope of under 1 eV in the volume is within the method's error, so even its sign is unsure.", "The remaining notes are on the crystal's structure and ground state.", "Learned potentials relaxed some other structures of this formula and put them higher, and DFT didn't calculate them, so one may still be lower.", "In r²SCAN, a gap as narrow as this crystal's is often half the real one, or less."]}, "run_times": {"this_property": ["r²SCAN relaxation in a fixed cell, 6 runs (12 atoms, 144 k-points): from 9 s (2 steps) to 14 s (3 steps) on 16 vCPUs (AMD EPYC), summing to 61 s.", "r²SCAN single point with band energies, 3 runs (12 atoms, 90 k-points): from 11 s (bands at 114 k-points) to 13 s (bands at 88 k-points) on 16 vCPUs (AMD EPYC), summing to 36 s.", "Together these used 26 vCPU-minutes."]}}